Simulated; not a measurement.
{"material": "amorphous Zr₃₃Hf₂₇Y₂₁Ti₁₉ oxide", "nominal_atomic_percent": {"Hf": 9.33, "O": 65.46, "Ti": 6.56, "Y": 7.25, "Zr": 11.4}, "how_its_cells_were_made": "The learned potential PET-MAD-S 1.6 cooled 6 melts of about 100 atoms (starting temperature 4100 to 4500 K) at 91 to 280 K/ps, with its pressure corrected to DFT's, to 45% of their starting temperature, and then to 300 K in a few ps. VASP, in r²SCAN+rVV10 without spin, then relaxed each glass's atoms and volume at 0 K. Springs kept the hot anions from pairing. So fast a quench leaves more disorder than a real glass has, and the composition may really crystallise or unmix.", "cell": "Number 6 of 6. One cell's values scatter about the glass's.", "atoms_in_the_cell": {"Hf": 9, "O": 66, "Ti": 6, "Y": 8, "Zr": 12}, "structure": {"method": "A learned potential's quench, last relaxed in r²SCAN+rVV10 by our DFT code.", "cubic_cell_side_angstrom": 10.73, "positions_angstrom": {"Hf": [[4.53, 6.27, 8.93], [8.05, 0.97, 3.91], [10.6, 10.06, 2.15], [7.04, 7.44, 7.0], [4.52, 8.19, 0.89], [8.41, 3.11, 1.24], [2.75, 3.62, 8.24], [1.77, 9.24, 10.3], [5.5, 1.32, 6.18]], "O": [[8.61, 4.09, 8.56], [4.51, 3.81, 4.56], [2.79, 6.64, 4.83], [3.41, 7.74, 2.54], [2.87, 4.46, 6.35], [2.14, 5.12, 1.96], [4.61, 4.23, 8.84], [10.51, 2.94, 0.57], [3.56, 3.06, 0.91], [0.99, 0.22, 0.67], [8.25, 1.88, 10.43], [8.98, 8.95, 1.69], [7.06, 10.03, 3.05], [0.66, 8.22, 1.14], [5.91, 7.54, 2.38], [10.55, 5.64, 2.25], [0.83, 4.86, 7.82], [10.17, 7.48, 4.07], [3.81, 2.19, 7.19], [1.91, 9.9, 5.97], [4.51, 10.39, 7.06], [6.68, 6.02, 8.58], [4.7, 5.15, 2.4], [0.4, 4.97, 4.96], [3.22, 9.77, 1.08], [5.34, 1.13, 10.06], [8.6, 7.61, 10.1], [1.31, 2.39, 6.59], [9.08, 1.66, 5.59], [1.27, 9.47, 3.5], [6.51, 2.24, 4.54], [10.47, 5.78, 10.06], [9.41, 0.95, 2.14], [0.68, 7.93, 9.12], [0.62, 10.37, 8.92], [7.47, 9.2, 7.99], [3.94, 1.13, 4.79], [3.3, 10.3, 9.34], [4.4, 0.9, 2.07], [7.14, 0.07, 5.63], [5.92, 9.28, 10.66], [5.7, 6.19, 5.77], [6.79, 0.91, 7.99], [9.41, 9.96, 4.07], [8.44, 4.72, 5.67], [7.67, 7.81, 5.08], [7.09, 4.73, 3.36], [7.17, 1.8, 2.19], [5.17, 8.0, 7.93], [6.41, 3.74, 0.75], [9.47, 3.56, 3.04], [3.2, 7.69, 10.14], [9.68, 9.79, 6.83], [8.93, 6.95, 7.68], [6.29, 3.11, 6.94], [9.6, 1.57, 8.1], [2.56, 5.1, 9.94], [5.04, 6.22, 0.19], [1.72, 2.54, 3.44], [2.87, 6.52, 7.77], [8.33, 5.23, 0.47], [0.89, 7.49, 6.39], [8.25, 6.78, 2.53], [2.05, 2.09, 9.41], [9.16, 10.27, 10.16], [4.55, 8.68, 4.73]], "Ti": [[1.22, 6.13, 9.14], [8.11, 8.58, 3.49], [8.44, 0.49, 6.92], [8.51, 5.77, 9.13], [3.56, 4.83, 0.92], [1.59, 5.78, 6.11]], "Y": [[2.25, 0.59, 7.61], [7.47, 10.68, 0.87], [6.53, 2.93, 9.15], [9.97, 3.38, 6.79], [5.26, 2.81, 2.65], [1.43, 7.02, 3.01], [3.37, 8.36, 6.54], [3.44, 10.16, 3.45]], "Zr": [[6.4, 4.26, 5.36], [9.56, 8.88, 8.73], [0.16, 9.04, 5.35], [2.79, 2.8, 5.14], [9.19, 5.51, 3.97], [3.55, 1.03, 0.23], [5.61, 10.08, 8.73], [10.34, 1.25, 9.97], [4.7, 6.85, 3.97], [6.62, 5.7, 1.6], [9.62, 7.02, 0.96], [0.64, 3.67, 2.23]]}}, "density": {"method": "The volume that VASP's r²SCAN+rVV10 gave after the learned potential's quench.", "known_error": "It was 4% from the measured density (root mean square) in 45 oxide glasses and dense films.", "g_per_cm3": 6.39}, "thermal_conductivity": {"method": "Calculated by the harmonic theory of Allen and Feldman, in r²SCAN+rVV10 without spin, by our plane-wave PAW DFT code. That relaxed the cell's atoms again at its volume, to 0.003 eV/Å, and found its force constants by perturbation theory, at 500 eV and Γ. They were interpolated to 4×4×4 wavevectors, with the long-ranged forces of the Born charges. A mode's diffusivity sums its couplings to the others by the heat flux, and we gave that sum's delta function a Gaussian's standard deviation of 1.1 meV, which is four spacings of the lower half of the modes. The modes have Bose–Einstein statistics, and the structure is frozen at every temperature. Anharmonicity, the long free paths of sound waves, any electrons' heat and a film's interfaces are left out.", "known_error": "It usually reads low, and it failed its check on films. For about 55 bulk oxide glasses at room temperature, it gave a median 0.8 of the measured value, and 0.65 to 1.1 for eight in ten. About a quarter of those were measured as diffusivities, which we multiplied by our own heat capacities. For 19 oxide and nitride films the median was 0.8 too, but that range was 0.5 to 1.6, and it predicted the changes between one laboratory's films no better than assuming none. In–Zn and In–Ga–Zn oxides read 0.45 to 0.75, and no oxide of Hf or Zr could be checked. Other temperatures are nearly unchecked, and the cold values can be much lower still, as Si₃N₄'s was at 100 K.", "cautions": ["Some of these results are doubtful; see the notes after them."], "at_300_k_w_per_m_k": 0.938, "along_x_y_and_z_at_300_k_w_per_m_k": [0.936, 0.918, 0.958], "by_temperature_w_per_m_k": {"100 K": 0.441, "150 K": 0.629, "200 K": 0.769, "250 K": 0.868, "300 K": 0.938, "400 K": 1.02, "500 K": 1.07, "600 K": 1.1}, "notes_on_the_results": {"cautions": ["In this cell, the Bragg reflections are near or over our limit for a glass, so there may be some crystalline order."]}}, "dielectric_response": {"method": "Perturbation theory in r²SCAN+rVV10 by our DFT code, on a shifted 2×2×2 mesh, with the ions' part from the harmonic modes at Γ. One soft mode can dominate that part in a cell.", "known_error": "These weren't themselves checked against measurements. In 356 oxide cells both constants were a median 2% above those of a method in VASP, whose static constant erred by about 25% against measured oxides. That one was 1.6 to 1.8 times too high for five of nine films with much La or Zr, and only 0.4 to 0.6 of the four highest measured constants, those of Nb₂O₅, SrTa₂O₆, LaLuO₃ and a bismuth borate.", "electronic_dielectric_constant": 4.65, "static_dielectric_constant": 22.4, "mean_born_charges_e": {"Hf": 4.87, "O": -2.52, "Ti": 4.82, "Y": 3.97, "Zr": 5.12}}, "notes_on_the_results": {"remarks": ["1 of the 6 melts showed Bragg peaks at first, and ended amorphous only when cooled again, faster."]}, "run_times": ["r²SCAN+rVV10 relaxation, perturbation theory with a field and Allen–Feldman sums in our DFT code (101 atoms): 691 s on 16 vCPUs (AMD EPYC)."]}